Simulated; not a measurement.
{"formula": "Nb3SBr7", "space_group": "P3m1", "property": "point defect", "of": {"defect": "S vacancy"}, "method": {"name": "HSE06 supercell at one k-point, with the atoms held where r²SCAN+rVV10 left them after a search in PBEsol, and corrected for its size", "program": "VASP 6.6.1, with our DFT code for the band gap and the permittivities, and pydefect 0.10.1 for the correction", "known_error": "Seven anion vacancies' levels were 0.5 eV from measured ones on average."}, "notes": ["Charges from +2 to −2 were calculated, in a supercell of 55 atoms whose images lie 9.5 Å apart. There, at one mean-value k-point, away from Γ, VASP relaxed eleven defect structures with PBEsol, and then, with r²SCAN+rVV10, the best at each charge that the defect held. A relaxation stops, often at its first step in the second functional, once it is predicted to gain under 4 meV more in the first or 8 meV in the second, and that gain is counted. One that runs out of steps may have up to 50 meV left. The size correction (after Kumagai and Oba) uses a static permittivity of 5.2 to 9.4 by axis."], "caution": "Some of these results are doubtful; see the notes after them.", "structure": {"cell": {"a": 7.114, "c": 6.32}, "sites": [["Nb", "3d", 0.1347, 0.8653, 0], ["S", "1a", 0, 0, 0.2729], ["Br", "1b", "1/3", "2/3", 0.7775], ["Br", "3d", 0.5017, 0.4983, 0.2283], ["Br", "3d", 0.8308, 0.1692, 0.7324]], "relaxed_in": "r²SCAN+rVV10", "starting_structure": "a calculated one from the Materials Project"}, "values": {"host_band_gap_eV": 1.6, "stable_charges": [1, 0], "further_charges_may_be_stable": true, "transition_levels": [{"charges": "+1/0", "above_valence_band_eV": 0.46, "below_conduction_band_eV": 1.14}]}, "ground_state": {"method": "r²SCAN+rVV10", "program": "our DFT code", "energy_above_hull_meV_per_atom": 0, "magnetic_order": "none"}, "notes_on_the_results": {"notes": ["VASP then ran HSE06 on three of the defect's structures and on the perfect cell, with the atoms held. Those are the states that were stable in r²SCAN or might become so, and the hybrid hasn't tested any other charge. The valence-band top is the perfect cell's highest level, moved by r²SCAN's step from its k-point to the true top, and the gap of 1.6 eV is HSE06's by our DFT code.", "A charge of −1 isn't counted, since its last carriers may belong to the host, and stay near the defect only in so small a cell. But it may be a real state of the defect.", "As the Fermi level rises through the gap, the defect's charge seems to go from +1 to 0, then −1. (+1/0) lies 0.46 eV above the valence-band top and 1.14 eV below the conduction-band bottom. (0/−1) isn't settled, and came out 1.54 eV above the valence-band top and 0.06 eV below the conduction-band bottom.", "Counting from the valence-band top, the study from r²SCAN+rVV10's energies, in the same gap, has (+1/0) at 0.48 eV.", "At a charge of 0, its 3 nearest Nb (at first 2.39 Å away) move about 0.05 Å inwards. At a charge of −1, with one unpaired electron and 75% of the atoms' spin on three Nb, its 3 nearest Nb (at first 2.39 Å away) move about 0.05 Å inwards. At a charge of +1, with one unpaired electron and 84% of the atoms' spin on three Nb, its 3 nearest Nb (at first 2.39 Å away) move by under 0.05 Å on average.", "At a charge of −1, HSE06 leaves a force of 0.7 eV/Å, net of any in the perfect cell, on an atom, so that state might gain up to some tenths of an eV by relaxing.", "The remaining notes are on the crystal's structure and ground state.", "At its size, the gap in r²SCAN+rVV10 is typically 20 to 40% too narrow, by our tests, and can be under half the real one."]}, "run_times": {"this_property": ["Our DFT code, r²SCAN single point, 2 runs (11 atoms): 9 s (48 k-points) and 15 s (162 k-points) on 4 vCPUs (AMD EPYC).", "Our DFT code, r²SCAN single point with band energies (11 atoms, 5×5×5 k-mesh, bands at 75 k-points): 10 s on 16 vCPUs (AMD EPYC).", "Our DFT code, r²SCAN single point with band energies (11 atoms, 5×5×5 k-mesh, bands at 29 k-points): 16 s on 4 vCPUs (AMD EPYC).", "Our DFT code, HSE06 single point with band energies (11 atoms, 80 k-points, bands at 1 k-point): 41 s on 16 vCPUs (AMD EPYC).", "Our DFT code, r²SCAN single point with band energies (11 atoms, 80 k-points, bands at 4 k-points): 9 s on 4 vCPUs (AMD EPYC).", "Our DFT code, r²SCAN DFPT Γ-point phonons, permittivity and Born charges with their ground state (11 atoms, 5×5×5 k-mesh, further k-points of its own for the field's response): 40 s on 16 vCPUs (AMD EPYC).", "pydefect, finite-size charge corrections, 14 runs: 2 to 3 s each on 4 vCPUs (AMD EPYC), summing to 33 s.", "Its runs, timed or not, include those on the perfect crystal, and the semilocal search for the defect's structures."]}}